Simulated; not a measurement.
{"formula": "Hf4C2N", "space_group": "C2/m", "property": "electric field gradients and quadrupole couplings", "method": {"name": "r²SCAN", "program": "dft", "known_error": "In our tests on 74 crystals, 83 quadrupole couplings of various elements lay typically 10% from the measured ones, and within 25% four times in five, though small ones can be far off."}, "notes": ["The gradients are for atoms at rest. Vzz is the tensor's principal value of largest size. A coupling is the size of eQVzz/h, for the isotope's tabulated quadrupole moment Q (Stone, IAEA, INDC(NDS)-0833, 2021). A site's number counts its element's sites in the structure's order.", "Spin–orbit coupling is left out, which can move the gradients at and beside Hf. In our tests it moved some heavy elements' by next to nothing, and Bi's in Bi₂Se₃ by over half."], "caution": "Some of these results are doubtful; see the notes after them.", "values": {"sites": {"Hf1": {"Vzz_1e21_V_per_m2": 8.22, "asymmetry": 0.96, "isotope": "177Hf", "quadrupole_coupling_size_MHz": 670, "highest_NQR_line_MHz": 129}, "Hf2": {"Vzz_1e21_V_per_m2": 9.53, "asymmetry": 0.55, "isotope": "177Hf", "quadrupole_coupling_size_MHz": 777, "highest_NQR_line_MHz": 161}, "C": {"Vzz_1e21_V_per_m2": 0.27, "asymmetry": 0.91}, "N": {"Vzz_1e21_V_per_m2": -1.8, "asymmetry": 0.08, "Vzz_axis": "along a", "isotope": "14N", "quadrupole_coupling_size_MHz": 0.891, "highest_NQR_line_MHz": 0.686}}}, "structure": {"cell": {"a": 12.046, "b": 3.249, "c": 5.581, "beta": 117.21}, "sites": [["Hf", "4i", 0.1301, 0, 0.8066], ["Hf", "4i", 0.3715, 0, 0.7117], ["C", "4i", 0.2598, 0, 0.2581], ["N", "2a", 0, 0, 0]], "relaxed_in": "r²SCAN", "starting_structure": "a calculated one from the Alexandria database"}, "ground_state": {"method": "r²SCAN", "program": "dft", "energy_above_hull_meV_per_atom": 96, "magnetic_order": "none"}, "notes_on_the_results": {"notes": ["By Löwdin's projections, N's p orbital along the axis of Vzz holds 1.43 electrons, and the two across it 1.39 each on average. These counts move charge from anions to cations, so they compare only between sites with like neighbours, and to about 0.03 electron. In our tests an imbalance of under 0.2 electron followed the gradient poorly.", "At Hf1, Hf2 and C, a coarser mesh of k-points may change the gradient by up to a quarter, or by 0.04 × 10²¹ V/m² where it is small.", "Where the asymmetry is near 1, Vzz's sign and axis say little."]}, "run_times": {"this_property": ["r²SCAN single point with electric field gradients, 2 runs (7 atoms): 21 s (1,920 k-points) and 34 s (4,096 k-points) on 16 vCPUs (AMD EPYC).", "r²SCAN single point (7 atoms, 1,024 k-points): 13 s on 16 vCPUs (AMD EPYC).", "Together these used 18 vCPU-minutes."]}}